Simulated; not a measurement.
{"formula": "HgCdTe2", "space_group": "Pmn2_1", "property": "second-order optical susceptibility", "method": {"name": "r²SCAN perturbation theory to third order, for the electrons at low frequency with the ions held, on the structure from r²SCAN+rVV10", "program": "The DFT code, with our own scripts for the figures over directions", "known_error": "The error of these figures isn't known, since our tests against measurement counted no such run."}, "notes": ["The response has local fields but no excitons, and keeps r²SCAN's own gap, which is about 0.3 eV on its k-mesh, though a mesh can miss the band edges.", "If spin–orbit coupling, which this response leaves out, makes the real gap narrower than r²SCAN's is without it, the electrons' response is probably larger, and if it closes or inverts the gap these values don't hold.", "The remaining notes are on the crystal's structure and ground state.", "The ground state's two gaps alone don't show whether spin–orbit coupling has inverted the bands.", "With spin–orbit coupling a gap in r²SCAN+rVV10 is usually too narrow, unless the bands are inverted, so it needn't be nearer the real one than the gap without."], "caution": "Some of these results are doubtful; see the notes after them.", "values": {"powder_d_pm_per_V": null, "largest_d_with_pump_and_harmonic_polarised_alike_pm_per_V": null}, "structure": {"cell": {"a": 4.604, "b": 7.965, "c": 7.568}, "sites": [["Hg", "2a", 0, 0.0829, 0], ["Cd", "2a", 0, 0.4177, 0.4997], ["Te", "2a", 0, 0.0841, 0.3739], ["Te", "2a", 0, 0.4173, 0.8729]], "relaxed_in": "r²SCAN+rVV10", "starting_structure": "a calculated one from the Alexandria database"}, "ground_state": {"method": "r²SCAN+rVV10", "program": "dft", "energy_above_hull_meV_per_atom": 9, "magnetic_order": "none"}, "notes_on_the_results": {"notes": ["This run failed a check, so its figures are only in these notes, as calculated, and aren't given as values. In r²SCAN+rVV10 the least direct gap is only 0.31 eV, under our limit of 0.7 eV, below which a response of third order depends strongly on the gap, and may not be converged.", "d = χ⁽²⁾/2 in pm/V, with x, y and z along a, b and c: d₃₃ = +336, d₃₂ = −76.2, d₃₁ = −74.2, and symmetry gives the rest.", "Kurtz and Perry's root mean square over orientations, as for a powder, is 140 pm/V. With the pump and its harmonic polarised alike, d reaches 336 pm/V, along c.", "The electrons' refractive index at low frequency is 3.218 for light polarised along a, 3.153 along b and 3.160 along c. Miller's ratio, the powder's d over the cube of the mean susceptibility of 9.10, is 0.186 pm/V. The run bounds its own numerical error at 0.16 pm/V in an entry of d.", "The remaining notes are on the crystal's structure and ground state.", "In r²SCAN+rVV10, a gap as narrow as this crystal's is often half the real one, or less."]}, "run_times": {"this_property": ["r²SCAN DFPT Raman tensors and χ⁽²⁾ with their ground state (8 atoms, 45 k-points, 396-point k-mesh for the density and further k-points of its own for the field's response): 28 min on 16 vCPUs (AMD EPYC)."]}}